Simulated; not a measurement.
{"material": "amorphous SiO₂/largely crystalline HfO₂ with an oxide layer of 75% Mo and 25% Gd", "family": "dipole layers between amorphous silica and largely crystalline hafnia", "design": {"dopant": "Mo", "codopant": "Gd", "share": 25}, "added_cations_1e14_per_cm2": {"Gd": 1.81, "Mo": 5.44}, "method": "Learned potentials made this structure. NEP89 quenched the two films, and PET-MAD relaxed them, and then, with every mass set to 25 u, melted the middle of the stack at 5000 K, held it at 3200 K for 4.5 ps, cooled it to 1400 K in 9 ps and then to 100 K, and relaxed it. r²SCAN in VASP at 420 eV (PAW, Γ point, dipole correction) then relaxed it for up to 12 steps, towards 0.12 eV/Å. Atoms tagged 0 stayed where the potentials put them, and those tagged 2 moved as one body. A threshold shift is the vacuum step of a blank, which is the same stack with a layer of HfO₂, less this stack's. The learned potential is poor for open 4f shells, so it melted Y in place of Gd, and only the DFT relaxation tells the two apart. There Gd is trivalent, with its 4f electrons held in the core, so their levels are left out of the gap. Our DFT code has no PAW file of Eu, Gd or Yb with 4f in the core, so VASP calculated these cells. The undoped ones are our DFT code's.", "check_against_measurements": "This method missed its check: for six elements, differences between mean shifts were 0.32 V off, where 0.25 was allowed and predicting no change gives 0.44. That supports a large change's direction, and not its size. The other quantities are unchecked. Measured with Gd alone, in other stacks: about −0.35 V from a cap of unknown dose, though +0.11 V without the gate's silicon overlayer (Caraveo-Frescas et al., Applied Physics Letters, 2012). No measured shift was compared for Mo.", "limits": "There is no silicon channel, gate metal or fixed charge, and the layer was put at the interface by hand. The potentials have no explicit long-range electrostatics. PET-MAD's energies favour large dipoles more than r²SCAN's do, so it probably exaggerates differences between layers. The slab's free faces can set its gap. The melt's height is fixed by an assumed volume for each oxide, which the added thickness mostly repeats.", "note": "This is one small glass. Its step scatters from glass to glass by 0.6 to 1.2 V, depending on the layer, so only the mean of many is a prediction. A state's shares are of its weight inside VASP's PAW spheres, and another division would give other shares.", "zero_of_the_shifts": "The blank only adds HfO₂ to HfO₂, which should shift nothing, yet its vacuum step lies 0.26 ± 0.05 V from that of the stack with no layer, for an unknown cause. So the zero of these shifts is unsure by about that much, and those from the blank were mostly more negative than the measured ones.", "threshold_shift_of_all_cells_V": {"mean": -0.372, "standard_error": 0.076, "cells": 127, "mean_from_the_stack_with_no_layer": -0.111}, "r2SCAN": {"vacuum_step_hafnia_less_silica_eV": -1.537, "slab_gap_eV": 2.478, "highest_filled_state_shares": {"O": 0.96, "Si": 0.0, "Hf": 0.0, "Mo": 0.0, "Gd": 0.03}, "lowest_empty_state_shares": {"O": 0.2, "Si": 0.0, "Hf": 0.03, "Mo": 0.74, "Gd": 0.02}, "threshold_shift_V": -0.14, "largest_force_left_eV_per_angstrom": 0.316, "dopants": {"Gd": {"effective_coordination_number": 5.99, "oxygen_bond_angstrom": 2.333, "share_of_its_oxygens_on_Si": 0.64, "share_of_its_oxygens_on_Hf": 0.0}, "Mo": {"effective_coordination_number": 3.92, "oxygen_bond_angstrom": 1.791, "share_of_its_oxygens_on_Si": 0.09, "share_of_its_oxygens_on_Hf": 0.39}}, "Si_O_Si_bridges": 46, "oxygens_on_one_Si": 5, "O_O_bonds": 0}, "structure_from_the_learned_potentials": {"cell_angstrom": [10.5, 10.5, 30.0], "elements": "O O O O Si O O Si Si Si O O Si O O O O Si Si O O O O O Si Si O Si O O O O O Si Si Si O Si Si Si Si O O O O O O Si O O O O O O O O O O Si Si Si O O Si O O Si O O O Si O O O Hf O O Hf O O O Hf O O Hf O Hf Hf O O O O Hf Hf Hf O O O Hf Hf O O O O O O O Hf Hf Hf Hf O O Hf Hf O O O O Hf O O Hf Hf O Hf O Hf O O O Hf O O O O O O Hf O O O O O O O O Mo O O O O O O Mo O O O O Gd Mo O O O Mo O O Mo Gd O Mo O O", "tags": "01001011111001110110111010011010100000000111001001101010000100000110111021211212122221222112111221122222221111111222111112112112121212122222121111111111111111111111111111111", "positions_angstrom": [[6.782, 2.084, 7.26], [8.579, 8.445, 10.587], [2.41, 1.189, 8.057], [6.141, 0.869, 5.02], [8.358, 5.969, 13.252], [6.708, 7.78, 6.288], [6.072, 0.457, 17.417], [9.548, 0.974, 11.709], [9.944, 4.695, 9.472], [5.871, 8.774, 12.634], [0.201, 2.085, 12.198], [4.824, 8.987, 5.141], [7.979, 6.825, 6.706], [5.092, 2.215, 11.633], [4.626, 6.072, 9.745], [0.699, 3.904, 10.204], [10.348, 5.186, 7.942], [2.517, 0.404, 9.449], [8.447, 7.145, 9.612], [9.706, 1.882, 7.662], [1.683, 1.356, 10.422], [7.44, 8.734, 12.981], [9.656, 6.179, 10.108], [5.014, 4.557, 7.457], [5.237, 0.782, 10.86], [10.426, 5.354, 6.326], [1.465, 5.712, 5.874], [1.301, 2.738, 11.155], [2.052, 9.389, 9.144], [2.702, 5.34, 8.152], [8.626, 3.835, 9.864], [10.083, 3.88, 5.77], [8.268, 1.687, 12.408], [9.359, 0.531, 8.496], [7.016, 2.098, 5.647], [4.957, 0.007, 5.748], [5.346, 5.989, 5.198], [6.513, 0.741, 8.117], [1.21, 9.049, 7.78], [5.143, 7.518, 5.808], [9.977, 2.309, 6.116], [6.997, 6.45, 9.813], [9.72, 9.963, 12.347], [8.838, 4.403, 13.297], [9.336, 6.486, 5.831], [7.905, 10.429, 8.135], [3.949, 0.244, 10.121], [2.366, 6.455, 7.025], [0.948, 1.643, 5.781], [5.685, 10.214, 11.935], [6.278, 1.133, 9.672], [7.331, 5.355, 6.896], [9.398, 7.177, 12.84], [8.602, 1.874, 5.307], [3.974, 3.521, 9.627], [1.222, 7.476, 7.57], [6.362, 3.542, 5.247], [3.753, 7.246, 6.671], [2.174, 0.802, 6.461], [5.806, 6.216, 10.943], [5.979, 4.816, 6.177], [10.334, 9.829, 8.056], [5.356, 10.391, 7.346], [4.13, 4.898, 8.773], [1.809, 9.721, 6.433], [2.66, 3.354, 11.871], [4.149, 3.502, 11.238], [3.577, 0.885, 5.64], [9.448, 0.866, 10.091], [5.232, 4.675, 11.633], [8.85, 8.585, 12.189], [8.545, 7.534, 8.026], [7.638, 5.632, 23.153], [4.152, 9.82, 19.286], [2.386, 6.751, 23.45], [2.429, 7.016, 21.263], [7.699, 0.676, 15.625], [9.388, 1.499, 23.451], [5.92, 9.591, 21.071], [7.636, 8.158, 22.961], [7.572, 4.554, 19.308], [4.136, 4.167, 24.55], [4.128, 2.91, 22.967], [5.886, 8.123, 24.913], [2.386, 1.502, 23.451], [9.527, 4.264, 20.864], [5.888, 6.749, 23.445], [4.135, 9.416, 24.548], [2.389, 5.317, 24.98], [0.543, 1.47, 19.492], [0.577, 6.7, 19.53], [0.633, 8.157, 22.964], [7.602, 8.403, 20.856], [2.512, 0.541, 19.494], [4.125, 3.215, 20.843], [5.889, 5.315, 24.974], [0.634, 2.908, 22.969], [0.202, 8.194, 16.335], [5.857, 5.753, 19.607], [5.887, 1.5, 23.45], [9.387, 2.872, 24.922], [2.384, 8.124, 24.919], [5.886, 0.064, 24.977], [2.387, 0.066, 24.978], [4.136, 0.385, 23.158], [7.636, 2.907, 22.966], [2.432, 9.91, 13.451], [9.222, 5.827, 19.597], [7.607, 3.195, 20.85], [0.685, 3.056, 20.829], [4.133, 8.462, 20.847], [4.19, 7.062, 19.417], [2.307, 4.311, 20.994], [0.636, 9.413, 24.549], [7.637, 9.412, 24.547], [9.387, 0.062, 24.978], [4.442, 0.576, 15.042], [4.17, 1.81, 19.402], [5.911, 7.042, 21.305], [9.243, 0.598, 19.638], [9.311, 7.027, 21.326], [7.637, 0.383, 23.16], [2.52, 5.791, 19.508], [5.804, 0.554, 19.605], [9.386, 8.121, 24.916], [0.717, 8.27, 20.827], [5.863, 4.334, 21.12], [7.638, 4.166, 24.546], [5.896, 1.804, 21.299], [9.386, 5.315, 24.976], [4.163, 4.566, 19.256], [0.637, 4.164, 24.553], [2.408, 1.762, 21.248], [5.885, 2.875, 24.918], [2.776, 9.703, 16.493], [0.637, 0.381, 23.158], [0.639, 5.63, 23.16], [2.385, 2.874, 24.923], [9.388, 6.749, 23.447], [4.128, 8.16, 22.964], [9.328, 1.786, 21.344], [4.136, 5.634, 23.159], [7.611, 1.789, 19.383], [2.302, 9.57, 21.024], [7.17, 5.841, 12.155], [6.23, 5.914, 17.37], [7.502, 9.772, 19.102], [1.673, 8.327, 17.141], [2.29, 6.725, 17.588], [9.5, 9.478, 20.767], [6.48, 2.518, 14.389], [4.977, 2.821, 16.645], [5.34, 7.592, 11.68], [10.309, 2.585, 16.239], [1.258, 3.02, 17.216], [2.186, 4.003, 16.225], [7.795, 6.326, 14.77], [7.667, 8.431, 16.578], [5.037, 8.702, 14.02], [8.734, 2.534, 14.593], [5.698, 1.61, 15.734], [2.63, 7.727, 15.049], [2.23, 1.582, 17.598], [7.827, 3.945, 16.16], [3.37, 9.26, 14.687], [0.991, 4.062, 18.793], [9.166, 5.946, 17.46], [7.716, 5.642, 16.487], [7.432, 3.57, 11.587], [7.597, 7.074, 19.4], [7.783, 10.039, 17.099], [9.43, 0.008, 17.618], [1.305, 9.203, 18.75]]}, "structure_after_r2SCAN": {"cell_angstrom": [10.5, 10.5, 30.0], "elements": "O O O O Si O O Si Si Si O O Si O O O O Si Si O O O O O Si Si O Si O O O O O Si Si Si O Si Si Si Si O O O O O O Si O O O O O O O O O O Si Si Si O O Si O O Si O O O Si O O O Hf O O Hf O O O Hf O O Hf O Hf Hf O O O O Hf Hf Hf O O O Hf Hf O O O O O O O Hf Hf Hf Hf O O Hf Hf O O O O Hf O O Hf Hf O Hf O Hf O O O Hf O O O O O O Hf O O O O O O O O Mo O O O O O O Mo O O O O Gd Mo O O O Mo O O Mo Gd O Mo O O", "tags": "01001011111001110110111010011010100000000111001001101010000100000110111021211212122221222112111221122222221111111222111112112112121212122222121111111111111111111111111111111", "positions_angstrom": [[6.782, 2.084, 7.26], [8.604, 8.502, 10.556], [2.41, 1.189, 8.057], [6.141, 0.869, 5.02], [8.468, 6.025, 13.126], [6.708, 7.78, 6.288], [6.323, 1.123, 17.089], [9.582, 0.991, 11.677], [9.92, 4.704, 9.464], [5.931, 8.846, 12.586], [0.223, 2.112, 12.222], [4.824, 8.987, 5.141], [7.979, 6.825, 6.706], [5.044, 2.238, 11.632], [4.634, 6.082, 9.734], [0.682, 3.919, 10.199], [10.348, 5.186, 7.942], [2.511, 0.415, 9.458], [8.448, 7.178, 9.611], [9.706, 1.882, 7.662], [1.705, 1.397, 10.429], [7.49, 8.747, 12.966], [9.646, 6.196, 10.102], [5.014, 4.557, 7.457], [5.233, 0.83, 10.825], [10.426, 5.354, 6.326], [1.465, 5.712, 5.874], [1.308, 2.779, 11.155], [2.041, 9.4, 9.154], [2.702, 5.34, 8.152], [8.604, 3.854, 9.844], [10.083, 3.88, 5.77], [8.309, 1.709, 12.342], [9.359, 0.531, 8.496], [7.016, 2.098, 5.647], [4.957, 0.007, 5.748], [5.346, 5.989, 5.198], [6.513, 0.741, 8.117], [1.21, 9.049, 7.78], [5.143, 7.518, 5.808], [9.977, 2.309, 6.116], [6.988, 6.519, 9.835], [9.789, 10.0, 12.336], [9.051, 4.514, 13.052], [9.336, 6.486, 5.831], [7.905, 10.429, 8.135], [3.948, 0.244, 10.118], [2.366, 6.455, 7.025], [0.948, 1.643, 5.781], [5.825, 10.247, 11.808], [6.255, 1.22, 9.639], [7.331, 5.355, 6.896], [9.489, 7.247, 12.757], [8.602, 1.874, 5.307], [3.972, 3.536, 9.648], [1.222, 7.476, 7.57], [6.362, 3.542, 5.247], [3.753, 7.246, 6.671], [2.174, 0.802, 6.461], [5.797, 6.256, 10.953], [5.979, 4.816, 6.177], [10.334, 9.829, 8.056], [5.356, 10.391, 7.346], [4.13, 4.898, 8.773], [1.809, 9.721, 6.433], [2.639, 3.421, 11.891], [4.129, 3.554, 11.264], [3.577, 0.885, 5.64], [9.501, 0.879, 10.074], [5.201, 4.732, 11.65], [8.897, 8.644, 12.15], [8.545, 7.534, 8.026], [7.895, 6.327, 22.758], [4.417, 10.452, 18.918], [2.643, 7.446, 23.054], [2.678, 7.68, 20.884], [7.843, 1.039, 15.193], [9.645, 2.195, 23.056], [6.168, 10.231, 20.706], [7.893, 8.854, 22.566], [7.826, 5.15, 18.887], [4.393, 4.863, 24.154], [4.385, 3.606, 22.571], [6.143, 8.819, 24.517], [2.643, 2.198, 23.056], [9.791, 4.892, 20.442], [6.145, 7.445, 23.049], [4.392, 10.112, 24.152], [2.646, 6.012, 24.584], [0.812, 2.111, 19.092], [0.814, 7.324, 19.177], [0.89, 8.853, 22.568], [7.852, 9.035, 20.468], [2.778, 1.163, 19.124], [4.379, 3.86, 20.471], [6.146, 6.011, 24.578], [0.891, 3.604, 22.573], [0.231, 8.736, 16.219], [6.084, 6.383, 19.234], [6.144, 2.195, 23.054], [9.644, 3.568, 24.526], [2.641, 8.82, 24.524], [6.143, 0.759, 24.581], [2.644, 0.761, 24.582], [4.393, 1.08, 22.762], [7.893, 3.603, 22.57], [2.738, 10.561, 13.076], [9.473, 6.469, 19.23], [7.872, 3.817, 20.458], [0.961, 3.695, 20.442], [4.388, 9.104, 20.465], [4.437, 7.68, 19.058], [2.556, 4.964, 20.655], [0.893, 10.108, 24.153], [7.894, 10.108, 24.151], [9.644, 0.758, 24.583], [4.725, 1.049, 14.672], [4.437, 2.432, 19.072], [6.165, 7.701, 20.924], [9.516, 1.24, 19.236], [9.549, 7.689, 20.946], [7.894, 1.078, 22.764], [2.764, 6.418, 19.162], [6.058, 1.188, 19.26], [9.643, 8.816, 24.52], [0.977, 8.931, 20.436], [6.136, 4.97, 20.718], [7.895, 4.861, 24.151], [6.167, 2.462, 20.928], [9.642, 6.01, 24.58], [4.391, 5.195, 18.915], [0.894, 4.86, 24.157], [2.653, 2.423, 20.867], [6.142, 3.571, 24.522], [2.906, 10.358, 16.157], [0.894, 1.077, 22.763], [0.896, 6.325, 22.764], [2.642, 3.57, 24.528], [9.645, 7.444, 23.051], [4.385, 8.855, 22.568], [9.597, 2.434, 20.947], [4.392, 6.329, 22.763], [7.872, 2.4, 19.028], [2.56, 10.218, 20.65], [7.174, 5.886, 12.159], [6.386, 6.269, 17.085], [7.743, 10.389, 18.767], [1.82, 8.882, 16.773], [2.492, 7.309, 17.25], [9.77, 10.119, 20.345], [6.737, 3.018, 13.987], [5.097, 3.395, 16.138], [5.338, 7.624, 11.722], [10.695, 3.161, 15.926], [1.646, 3.636, 16.864], [2.554, 4.597, 15.829], [7.999, 6.285, 14.696], [7.838, 8.96, 16.328], [5.062, 8.96, 13.957], [9.134, 2.742, 14.368], [5.929, 2.159, 15.357], [2.466, 8.419, 14.767], [2.597, 2.187, 17.252], [7.987, 3.941, 16.145], [3.481, 9.841, 14.414], [1.371, 4.671, 18.436], [9.441, 6.235, 17.141], [7.905, 5.678, 16.421], [7.36, 3.568, 11.59], [7.842, 7.678, 19.025], [7.978, 10.581, 16.764], [9.628, 0.651, 17.229], [1.577, 9.837, 18.394]]}, "run_times": ["melt and quench of 2 cells with the learned potential PET-MAD, 64 runs (173 atoms): 2,677 to 6,083 s each on 4 vCPUs (AMD EPYC, Intel Xeon).", "r²SCAN relaxation in VASP, 128 runs (173 atoms): 1,698 to 10,120 s each on 16 vCPUs (AMD EPYC, Intel Xeon).", "HSE06 single point in VASP, 4 runs (173 atoms): 1,449 to 2,208 s each on 16 vCPUs (AMD EPYC, Intel Xeon)."]}